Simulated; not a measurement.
{"formula": "Ag3NbS4", "space_group": "P-43m", "property": "point defect", "of": {"defect": "Sr on Ag's site"}, "method": {"name": "HSE06 supercell at one k-point, with the atoms held where r²SCAN+rVV10 left them after a search in PBEsol, and corrected for its size", "program": "VASP 6.6.1, with our DFT code for the band gap and the permittivities, and pydefect 0.10.1 for the correction"}, "notes": ["Charges from +1 to −1 were calculated, in a supercell of 48 atoms whose images lie 10.4 Å apart. There, at one mean-value k-point, away from Γ, VASP relaxed 13 defect structures with PBEsol, and then, with r²SCAN+rVV10, the best at each charge that the defect held. A relaxation stops, often at its first step in the second functional, once it is predicted to gain under 4 meV more in the first or 8 meV in the second, and that gain is counted. One that runs out of steps may have up to 50 meV left. The size correction (after Kumagai and Oba) uses a static permittivity of 5.2.", "The remaining notes are on the crystal's structure and ground state.", "r²SCAN+rVV10 puts Cu's and Ag's filled d levels too high, so such a compound's gap is typically 0.6 to 1.1 eV too narrow, and can close."], "caution": "Some of these results are doubtful; see the notes after them.", "values": {"host_band_gap_eV": 2.56, "stable_charges": [1, 0], "further_charges_may_be_stable": true, "transition_levels": [{"charges": "+1/0", "above_valence_band_eV": 2.12, "below_conduction_band_eV": 0.44}]}, "structure": {"cell": {"a": 5.988}, "sites": [["Ag", "3c", 0, 0.5, 0.5], ["Nb", "1b", 0.5, 0.5, 0.5], ["S", "4e", 0.2741, 0.2741, 0.2741]], "relaxed_in": "r²SCAN+rVV10", "starting_structure": "a calculated one, made by putting other elements into a structure from the Materials Project or the Crystallography Open Database and relaxing it with the learned potential PET-OMat"}, "ground_state": {"method": "r²SCAN+rVV10", "program": "our DFT code", "energy_above_hull_meV_per_atom": 41, "magnetic_order": "none"}, "notes_on_the_results": {"notes": ["VASP then ran HSE06 on three of the defect's structures and on the perfect cell, with the atoms held. Those are the states that were stable in r²SCAN or might become so, and the hybrid hasn't tested any other charge. The valence-band top is the perfect cell's highest level, moved by r²SCAN's step from its k-point to the true top, and the gap of 2.6 eV is HSE06's by our DFT code.", "As the Fermi level rises through the gap, the defect's charge goes from +1 to 0. (+1/0) lies 2.12 eV above the valence-band top and 0.44 eV below the conduction-band bottom. No negative state was found to be stable in the gap (but no starting structure put a second electron into the first one's distortion).", "Counting from the valence-band top, the study from r²SCAN+rVV10's energies, in the same gap, has (+1/0) at 2.02 eV. That study's energy at a charge of 0 isn't plain r²SCAN's, whose self-interaction tends to spread a carrier. The trapped electron's energy is taken from its orbital, as calculated in the same structure without that carrier. Not all of that study's levels are settled.", "At a charge of +1, it has 5 S at 2.81 to 3.14 Å, where Ag had 4 S at 2.52 Å and 2 Nb at 2.99 Å (of which 2 Nb are now 3.46 to 4.44 Å away and 1 S is now 4.50 Å away), and lies 2.5 Å off the site. At a charge of 0, with one unpaired electron and 71% of the atoms' spin on one Nb, it has 5 S at 2.77 to 3.16 Å, 2 Ag at 3.28 to 3.35 Å and 1 Nb at 3.28 Å, where Ag had 4 S at 2.52 Å and 2 Nb at 2.99 Å (of which 1 Nb is now 4.36 Å away and 1 S is now 4.40 Å away), and lies 2.3 Å off the site.", "With self-interaction taken out, the study in r²SCAN traps an electron 0.54 eV from the conduction-band bottom, at a charge of 0. Methods can differ by half an eV or more on such a carrier, even on one structure.", "At a charge of +1 and 0 it has moved so far that it is really an interstitial beside a vacancy. Only the nearest neighbours are listed, so longer bonds may be left out.", "HSE06 often makes so wide a gap too narrow, by a few tenths of an eV or, in the widest, by over 2 eV, so levels may lie further from one edge or both than is given, and one just inside the true gap may be missed."], "on_the_method": {"known_error": "Twenty donors' levels were 0.13 eV from measured ones on average, but the eight deeper than 0.1 eV were 0.3 off and the worst 1.2."}}, "run_times": {"this_property": ["Our DFT code, r²SCAN single point, 2 runs (8 atoms): 8 s (54 k-points) and 12 s (256 k-points) on 4 vCPUs (AMD EPYC).", "Our DFT code, r²SCAN single point with band energies, 2 runs (8 atoms, 54 k-points): 11 s (bands at 19 k-points) and 13 s (bands at 13 k-points) on 4 vCPUs (AMD EPYC).", "Our DFT code, HSE06 single point with band energies (8 atoms, 54 k-points, bands at 2 k-points): 43 s on 16 vCPUs (AMD EPYC).", "Our DFT code, r²SCAN single point with band energies (8 atoms, 5×5×5 k-mesh, bands at 4 k-points): 6 s on 4 vCPUs (Intel Xeon).", "Our DFT code, r²SCAN DFPT Γ-point phonons, permittivity and Born charges with their ground state (8 atoms, 5×5×5 k-mesh, further k-points of its own for the field's response): 26 s on 16 vCPUs (AMD EPYC).", "pydefect, finite-size charge corrections, 17 runs: 2 to 3 s each on 4 vCPUs (AMD EPYC), summing to 46 s.", "Its runs, timed or not, include those on the perfect crystal, and the semilocal search for the defect's structures."]}}